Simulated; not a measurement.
{"formula": "ErFeO3", "space_group": "Pnma", "property": "lattice thermal conductivity", "of": {"temperature_K": 300}, "method": {"name": "the phonons' Boltzmann equation with three-phonon, four-phonon and isotope scattering but none by spins, and wave-like tunnelling between branches, on forces from r²SCAN+U", "program": "Our DFT code, phono3py 4.13 and FourPhonon 1.3, with our own scripts for the force constants", "known_error": "In our test of r²SCAN near 300 K on 44 crystals that are bonded in three dimensions, it lay typically 13% above single crystals' measured values and 50% above polycrystals', and one in ten was off by a factor of 2. None of those was a metal or a magnet, or held hydrogen."}, "notes": ["The conductivity is a mean over directions, for the perfect lattice as it is at 0 K, whether or not that survives to this temperature.", "The force constants were fitted to the forces in 70 randomly displaced supercells, with Born charges found by perturbation theory in our DFT code with PBEsol+U, on the crystal as relaxed in that, with a U of 3.5 eV on Fe.", "The forces are those of the antiferromagnetic state that was calculated, at 0 K. Heat that the spins carry is left out, and so is their scattering of phonons. That scattering would lower the lattice's part, above all where the spins are disordered. In our test at 300 K, MnF₂, MnO and MnTe, and NiO and Fe₂O₃ with a U, came out at 0.7 to 1.4 times their measured conductivities, but Cr₂O₃ at 3.4 times.", "The strongest bonds set the cubic forces' share, which says little of a loosely held atom.", "The carriers' medians are weighted by the heat that each mode carries, and that of the free path needn't be the product of the other two. These medians follow whichever modes still carry the heat, so more scattering can raise them.", "Branches are counted from the lowest at each wavevector.", "The phonons' mesh has 315 wavevectors, and a listed mode's share of the heat is that of all its equivalent wavevectors together. The modes nearest Γ also stand for the longer waves that the mesh misses, so their shares, and those of the lowest frequencies, depend on the mesh.", "Tunnelling between branches is in the conductivity, and is left out of the shares of the heat and of the medians.", "The 4f levels of Er, which scatter phonons and hold heat in a real crystal, are left out.", "An element's sites are numbered in the order in which the structure lists them.", "The heat capacity and the diffusivity too are the vibrations' alone.", "Wavevectors q are in the reciprocal axes of the conventional cell.", "Our tests of these vibrations against measurement had no crystal with a partly filled 4f shell in the core.", "The remaining notes are on the crystal's structure and ground state.", "Er is calculated as trivalent, with its 4f electrons held in the core, so their moment and levels are left out. Its PAW file is pslibrary's, regenerated with an added f projector that was set by agreement with VASP.", "In our tests on oxides, the gap in r²SCAN with a U missed measured ones by 0.5 eV on average, and was about as often too wide as too narrow.", "r²SCAN+U can choose the wrong magnetic order, or give one to a crystal that really has none."], "structure": {"cell": {"a": 5.575, "b": 7.587, "c": 5.23}, "sites": [["Er", "4c", 0.0716, 0.25, 0.4789], ["Fe", "4a", 0, 0, 0], ["O", "4c", 0.4555, 0.25, 0.6194], ["O", "8d", 0.1941, 0.561, 0.6907]], "relaxed_in": "r²SCAN+U (U = 2.5 eV on Fe)", "starting_structure": "a measured one from the Crystallography Open Database"}, "values": {"conductivity_W_per_m_K": 5.2, "conductivity_by_axis_W_per_m_K": {"a": 5.4, "b": 4.8, "c": 5.5}, "isotopically_pure_conductivity_W_per_m_K": 5.2, "conductivity_in_100_nm_grains_W_per_m_K": 3.5, "frequency_below_which_heat_is_carried_in_100_nm_grains_cm-1": {"50%": 76, "90%": 302}, "percent_of_heat_by_the_lowest_three_branches_in_100_nm_grains": 53, "lattice_thermal_diffusivity_mm2_per_s": 1.8, "isochoric_heat_capacity_MJ_per_m3_K": 2.97, "heat_carriers": {"median_free_path_nm": 54, "median_speed_km_per_s": 2.9, "median_lifetime_ps": 15, "percent_of_heat_capacity_that_carries_half_the_heat": 0.37}, "frequency_below_which_heat_is_carried_cm-1": {"50%": 59, "90%": 243}, "percent_of_heat_by_frequency_cm-1": {"0 to 50": 37, "50 to 100": 38, "100 to 150": 6, "150 to 200": 3, "200 to 250": 7, "250 to 300": 3, "300 to 350": 1, "350 to 400": 2, "over 400": 3}, "percent_of_heat_by_branch": {"1": 19, "2": 21, "3": 30, "4": 3, "5": 1, "6": 1, "7 to 60": 26}, "modes_that_carry_the_most_heat": [{"branch": 3, "at": "q = (0, 0, 1/9)", "equivalent_wavevectors": 2, "frequency_cm-1": 44, "speed_km_per_s": 5.9, "lifetime_ps": 56, "percent_of_heat": 7.3}, {"branch": 3, "at": "q = (1/7, 0, 0)", "equivalent_wavevectors": 2, "frequency_cm-1": 55, "speed_km_per_s": 6.0, "lifetime_ps": 37, "percent_of_heat": 6.5}, {"branch": 3, "at": "q = (0, 1/5, 1/9)", "equivalent_wavevectors": 4, "frequency_cm-1": 64, "speed_km_per_s": 4.9, "lifetime_ps": 22, "percent_of_heat": 4.4}, {"branch": 3, "at": "q = (1/7, 1/5, 0)", "equivalent_wavevectors": 4, "frequency_cm-1": 76, "speed_km_per_s": 5.3, "lifetime_ps": 17, "percent_of_heat": 3.9}, {"branch": 1, "at": "q = (1/7, 0, 1/9)", "equivalent_wavevectors": 4, "frequency_cm-1": 36, "speed_km_per_s": 3.0, "lifetime_ps": 44, "percent_of_heat": 3.2}, {"branch": 3, "at": "q = (0, 1/5, 0)", "equivalent_wavevectors": 2, "frequency_cm-1": 49, "speed_km_per_s": 5.0, "lifetime_ps": 23, "percent_of_heat": 2.9}, {"branch": 3, "at": "q = (1/7, 0, 1/9)", "equivalent_wavevectors": 4, "frequency_cm-1": 68, "speed_km_per_s": 5.6, "lifetime_ps": 12, "percent_of_heat": 2.9}, {"branch": 2, "at": "q = (1/7, 1/5, 1/9)", "equivalent_wavevectors": 8, "frequency_cm-1": 46, "speed_km_per_s": 2.9, "lifetime_ps": 23, "percent_of_heat": 2.8}], "heat_capacity_weighted_anharmonic_linewidth_percent_of_frequency": 2.5, "cubic_forces_at_classical_thermal_displacements_percent_of_harmonic": 14, "four_phonon_percent_of_heat_carrying_phonons_scattering": 10, "tunnelling_percent_of_conductivity": 9}, "ground_state": {"method": "r²SCAN+U", "program": "our DFT code", "energy_above_hull_meV_per_atom": 0, "magnetic_order_without_4f_moments": "antiferromagnetic"}, "notes_on_the_results": {"notes": ["The conductivity would be 11% higher without four-phonon scattering, and unchanged in the relaxation-time approximation.", "Our own correction for the longest sound waves, which phono3py's mesh samples poorly, gives 17% of the conductivity.", "The grains' walls are taken to scatter every phonon. The conductivity in grains includes 0.47 W/(m K) of tunnelling, which was calculated again with the walls' scattering added to the modes' widths.", "Tunnelling isn't calculated again for the mean values without four-phonon scattering and with one isotope of each element, but is held at 0.47 W/(m K).", "By the fitted force constants, the lowest optical mode at Γ is 75 cm⁻¹, moving the atoms mostly along b, with 79% of its kinetic energy on Er and 13% on O (13% on O2); and the lowest mode of the waves that double the cell, at q = (1/2, 0, 1/2), is 63 cm⁻¹, moving the atoms mostly along b, with 78% of its kinetic energy on Er, 12% on O (11% on O2) and 10% on Fe. A mode can be low because its atoms are heavy, so these shares needn't show which atom is held most loosely.", "A separate calculation of its harmonic spectrum, by frozen waves, found no imaginary mode at its own wavevectors."]}, "run_times": {"this_property": ["Drawing of randomly displaced supercells: 2 s on 4 vCPUs (AMD EPYC).", "Our DFT code, r²SCAN+U single point, 74 runs (spin-polarised): from 11 s (60 atoms, 6 k-points) to 47 s (100 atoms, 2×2×2 k-mesh) on 16 vCPUs, summing to 31 min.", "Our DFT code, PBEsol+U single point (20 atoms, 54 k-points, spin-polarised): 26 s on 4 vCPUs (AMD EPYC).", "Our DFT code, PBEsol+U single point (20 atoms, 200 k-points, spin-polarised): 17 s on 16 vCPUs (AMD EPYC).", "Our DFT code, PBEsol+U relaxation (20 atoms, 54 k-points, spin-polarised, 6 steps): 41 s on 16 vCPUs (AMD EPYC).", "Our DFT code, PBEsol+U single point with band energies, 2 runs (20 atoms, 200 k-points, spin-polarised): 21 s (bands at 10 k-points) and 32 s (bands at 101 k-points) on 16 vCPUs (AMD EPYC).", "Our DFT code, PBEsol+U DFPT permittivity and Born charges with their ground state (20 atoms, 72 k-points, 288-point k-mesh for the field's response in a reduced basis, spin-polarised): 4.5 min on 16 vCPUs (AMD EPYC).", "phono3py and FourPhonon, phonon Boltzmann transport with three-phonon scattering and randomly sampled four-phonon processes, after a fit of force constants to given forces (20 atoms, 315 three-phonon q-points): 5.6 min on 16 vCPUs (Intel Xeon).", "Together these used 12 vCPU-hours."]}}